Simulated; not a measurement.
{"material": "P4/mmm FeNi(100) on P6/mmm TaB₂(10-11)", "family": "joints between two conductors", "design": {"substrate": "TaB2", "film": "FeNi", "fit": 1}, "method": "One abrupt interface between two stoichiometric slabs in vacuum, at 0 K, with the film strained to the substrate. Indices are on the axes of each space group's standard setting. Each crystal was relaxed beforehand in r²SCAN+rVV10 in VASP. The learned potential PET-MAD ranked its faces and endings, and with D3 chose the arrangement, and but for magnetic metals and some other magnets set the film's thinning and inner displacements and each slab's far face, which DFT holds as they are. r²SCAN+rVV10 in our DFT code (PAW, 480 eV, dipole correction) relaxed up to 6 Å on each side of the interface, and the same atoms of each slab alone, for up to three pairs of endings. The values are those of the pair with the highest work of separation less the cost of its two cuts, which is the potential's less what the bare slabs gain in DFT.", "check_against_measurements": {"summary": "The works were compared with published values for 30 pairs. The 6 pairs of solid elements, whose values rest on estimated surface energies, were 0.27 J/m² off (root mean square), but the 24 of a metal on a carbide, nitride or boride, mostly measured as liquid drops and then raised by 28% (the median by which the solid metals' calculated surface energies exceed their liquids' measured surface tensions), were 1.3 J/m² too high on average, and their differences hardly beat predicting none (1.15 against 1.26 J/m²). The work functions of 41 faces, nearly all of elements, were 0.31 eV off, and 0.11 eV too low on average. Works between other compounds, and the distance, are unchecked. About a fifth of the library was added after this comparison: most of its magnets, ordered alloys and semimetals, every crystal of over 24 atoms, and those with Pr, Nd or a noble gas.", "properties": {"work of separation": {"bar": "missed, with an error in a change of 1.18 J/m², against a bar of 0.45 and 1.44 for predicting no change", "least_change_taken_as_resolved": "1.45 J/m²"}, "contact potential": {"bar": "missed, with an error in a change of 0.41 eV, against a bar of 0.30 and 0.82 for predicting no change", "least_change_taken_as_resolved": "0.45 eV"}}}, "warnings": ["r²SCAN often makes a magnetic metal's moments too large, as it may FeNi's.", "Nothing tests how far the two crystals would react in time, or whether this interface could be grown. Other faces, endings or oxygen contents can give very different values."], "substrate": {"formula": "TaB2", "space_group": "P6/mmm", "lattice_lengths_A": [3.082, 3.082, 3.31], "face": "(10-11)", "cells_in_the_ending": 1, "outer_planes_before_relaxing": "B, Ta at 0.3 Å, B at 0.7 Å, B at 2.1 Å", "on_the_relaxed_bare_face": "each element's outermost atom lies at a depth of 0.0 Å for B and 0.4 Å for Ta", "bare_work_function_eV": 4.5}, "film": {"formula": "FeNi", "space_group": "P4/mmm", "lattice_lengths_A": [2.498, 2.498, 3.536], "face": "(100)", "cells_in_the_ending": 1, "outer_planes_before_relaxing": "Ni, Fe at 1.2 Å, Ni at 2.5 Å", "on_the_relaxed_bare_face": "each element's outermost atom lies at a depth of 0.0 Å for Ni and 1.1 Å for Fe", "note": "The lattice lengths are the unstrained crystal's, and the bare levels the strained film's.", "bare_work_function_eV": 4.47}, "fit": "6 cells of FeNi(100) on 4 of TaB₂(10-11), with [021] along [1-210], in 52.4 Å² and 132 atoms; the film is strained by +0.7% and −1.8% in the plane and +0.6% along its normal", "values": {"work_of_separation_J_per_m2": 3.79, "shortest_distance_across_A": 1.9, "contact_potential_eV": -0.03}, "standard_errors": {}, "definitions": {"work_of_separation_J_per_m2": "The energy to part the interface into two relaxed slabs, with the film still strained.", "shortest_distance_across_A": "The shortest distance between an atom of the substrate and one of the film.", "contact_potential_eV": "The film's work function less the substrate's, on the bare faces that join."}, "search": ["the learned potential PET-MAD, with D3's dispersion, relaxed 32 placings of 2 pairs of endings, and has a work of separation of 4.15 J/m² for this one", "TaB₂ ends, before relaxing and in one cell of its face, in B, Ta at 0.3 Å, B at 0.7 Å, B at 2.1 Å", "FeNi ends, before relaxing and in one cell of its face, in Ni, Fe at 1.2 Å, Ni at 2.5 Å", "FeNi's (100) is (110) on the fcc-like axes that are often used for it", "the potential has no spin, and was given Cr in place of Fe", "in the search, magnetic FeNi kept its bulk's structure throughout"], "other_endings": ["in the same DFT with FeNi ending in Fe, Ni at 1.2 Å, Fe at 2.5 Å, which ranks 0.46 J/m² behind: contact potential −0.54 eV and work of separation 3.30 J/m², with a bare work function of 3.97 eV for FeNi and Fe–B nearest across (its joined cell's furthest atom, of Fe, moved 1.34 Å; less sure, for a rearranged joined cell)"], "bonding": "shortest distance across 1.90 Å (Ni–B, the film's atom first); contacts within 1.17 times their covalent radii and 0.7 Å of both atoms' shortest: Ni–B 17.2 per nm² at 1.90–2.18 Å, Ni–Ta 11.4 per nm² at 2.43–2.88 Å, Fe–Ta 1.9 per nm² at 3.20 Å", "magnetism": ["bulk FeNi is ferromagnetic, with 2.9 µB on Fe and 0.7 µB on Ni and 3.5 µB for each formula unit, which came lowest from 10 collinear starts in VASP's r²SCAN before it was relaxed, by 135 meV for each magnetic atom; longer and non-collinear orders weren't tried, and the real crystal's may differ", "in our DFT code's spheres, which differ from VASP's, its magnetic atoms nearest the interface have 0.5 to 0.6 µB on Ni, against 0.9 µB on Ni at the bare face; inside the slab they have 2.9 to 3.0 µB on Fe and 0.8 µB on Ni", "with spins started as in the bulk, the joined cell has 108.2 µB, and its parts 110.2"], "moments_of_the_structures_atoms_bohr_magnetons": [-0.0, 0.0, -0.0, 0.0, -0.0, 0.0, 0.0, 0.0, -0.0, 0.0, 0.01, 0.0, -0.0, -0.0, -0.0, -0.0, 0.0, 0.0, -0.0, -0.0, 0.0, 0.0, -0.0, -0.0, 0.0, 0.0, 0.0, -0.0, -0.0, 0.0, -0.0, 0.0, -0.0, 0.01, -0.02, -0.0, -0.0, 0.0, -0.0, 0.0, -0.0, 0.0, -0.0, -0.0, 0.0, -0.0, 0.0, 0.0, -0.0, -0.01, 0.0, 0.0, -0.0, 0.0, -0.0, 0.0, -0.0, 0.0, 0.0, 0.0, -0.0, 0.0, 0.0, -0.0, 0.0, 0.0, -0.0, 0.0, -0.0, 0.01, -0.01, 0.0, 3.18, 0.79, 2.93, 0.77, 2.93, 0.77, 2.9, 0.77, 3.06, 0.51, 3.18, 0.79, 2.92, 0.77, 2.94, 0.78, 2.97, 0.79, 3.09, 0.61, 3.18, 0.79, 2.92, 0.77, 2.94, 0.77, 2.93, 0.79, 2.98, 0.62, 3.19, 0.79, 2.92, 0.78, 2.94, 0.79, 2.97, 0.82, 2.95, 0.46, 3.19, 0.79, 2.92, 0.77, 2.94, 0.77, 3.0, 0.85, 3.05, 0.61, 3.18, 0.79, 2.92, 0.77, 2.95, 0.77, 2.88, 0.76, 3.01, 0.56], "structure": {"cell_A": [[-6.164, 0.0, 0.0], [0.0, -8.505, 0.0], [0.0, 0.0, 38.4]], "symbols": "B Ta B B Ta B B Ta B B Ta B B Ta B B Ta B B Ta B B Ta B B Ta B B Ta B B Ta B B Ta B B Ta B B Ta B B Ta B B Ta B B Ta B B Ta B B Ta B B Ta B B Ta B B Ta B B Ta B B Ta B Fe Ni Fe Ni Fe Ni Fe Ni Fe Ni Fe Ni Fe Ni Fe Ni Fe Ni Fe Ni Fe Ni Fe Ni Fe Ni Fe Ni Fe Ni Fe Ni Fe Ni Fe Ni Fe Ni Fe Ni Fe Ni Fe Ni Fe Ni Fe Ni Fe Ni Fe Ni Fe Ni Fe Ni Fe Ni Fe Ni", "substrate_atoms": 72, "positions_from_the_learned_potential_A": [[-4.62, -2.41, 7.21], [-3.08, -4.19, 7.61], [-3.08, -1.76, 7.48], [-3.08, -0.67, 9.25], [-4.62, -2.48, 9.6], [-4.62, -0.07, 9.93], [-3.08, -3.18, 11.32], [-3.08, -0.77, 11.66], [-4.62, -2.62, 12.01], [-4.62, -1.5, 13.39], [-3.08, -3.35, 13.73], [-3.09, -0.95, 14.08], [-4.62, -4.07, 15.44], [-4.62, -1.67, 15.82], [-3.09, -3.5, 16.17], [-3.12, -2.39, 17.72], [-4.63, -4.23, 17.77], [-4.68, -1.84, 18.4], [-1.54, -2.41, 7.21], [-6.16, -4.19, 7.61], [-6.16, -1.76, 7.48], [-6.16, -0.67, 9.25], [-1.54, -2.48, 9.6], [-1.54, -0.07, 9.93], [-6.16, -3.18, 11.32], [-6.16, -0.77, 11.66], [-1.54, -2.62, 12.01], [-1.54, -1.5, 13.39], [-0.0, -3.35, 13.73], [-6.16, -0.95, 14.08], [-1.55, -4.07, 15.5], [-1.54, -1.66, 15.77], [-0.0, -3.5, 16.15], [-6.15, -2.38, 17.57], [-1.55, -4.19, 17.91], [-1.53, -1.79, 18.04], [-3.08, -6.67, 7.21], [-1.54, -8.45, 7.61], [-1.54, -6.01, 7.48], [-1.54, -4.92, 9.25], [-3.08, -6.73, 9.6], [-3.08, -4.33, 9.93], [-1.54, -7.43, 11.32], [-1.54, -5.02, 11.66], [-3.08, -6.87, 12.01], [-3.08, -5.76, 13.39], [-1.54, -7.61, 13.72], [-1.54, -5.2, 14.1], [-3.08, -8.32, 15.46], [-3.08, -5.92, 15.85], [-1.55, -7.73, 16.12], [-1.54, -6.61, 17.64], [-3.05, -0.01, 17.81], [-3.08, -6.09, 18.35], [-6.16, -6.67, 7.21], [-4.62, -8.45, 7.61], [-4.62, -6.01, 7.48], [-4.62, -4.92, 9.25], [-6.16, -6.73, 9.6], [-6.16, -4.33, 9.93], [-4.62, -7.43, 11.32], [-4.62, -5.02, 11.66], [-6.16, -6.87, 12.01], [-0.0, -5.76, 13.39], [-4.62, -7.6, 13.73], [-4.62, -5.21, 14.09], [-6.16, -8.31, 15.44], [-0.01, -5.92, 15.83], [-4.61, -7.74, 16.16], [-4.62, -6.64, 17.67], [-0.03, -8.42, 17.75], [-6.16, -6.05, 18.32], [-5.7, -2.58, 31.19], [-5.7, -0.46, 29.94], [-5.7, -2.58, 28.68], [-5.7, -0.46, 27.42], [-5.7, -2.58, 26.17], [-5.7, -0.46, 24.91], [-5.7, -2.58, 23.66], [-5.7, -0.46, 22.4], [-5.7, -2.58, 21.14], [-5.7, -0.46, 19.89], [-5.7, -6.83, 31.19], [-5.7, -4.71, 29.94], [-5.7, -6.83, 28.68], [-5.7, -4.71, 27.42], [-5.7, -6.83, 26.17], [-5.7, -4.71, 24.91], [-5.7, -6.83, 23.66], [-5.7, -4.71, 22.4], [-5.7, -6.83, 21.14], [-5.7, -4.71, 19.89], [-1.59, -4.0, 31.19], [-1.59, -1.87, 29.94], [-1.59, -4.0, 28.68], [-1.59, -1.87, 27.42], [-1.59, -4.0, 26.17], [-1.59, -1.87, 24.91], [-1.59, -4.0, 23.66], [-1.59, -1.87, 22.4], [-1.59, -4.0, 21.14], [-1.59, -1.87, 19.89], [-1.59, -8.25, 31.19], [-1.59, -6.13, 29.94], [-1.59, -8.25, 28.68], [-1.59, -6.13, 27.42], [-1.59, -8.25, 26.17], [-1.59, -6.13, 24.91], [-1.59, -8.25, 23.66], [-1.59, -6.13, 22.4], [-1.59, -8.25, 21.14], [-1.59, -6.13, 19.89], [-3.64, -5.42, 31.19], [-3.64, -3.29, 29.94], [-3.64, -5.42, 28.68], [-3.64, -3.29, 27.42], [-3.64, -5.42, 26.17], [-3.64, -3.29, 24.91], [-3.64, -5.42, 23.66], [-3.64, -3.29, 22.4], [-3.64, -5.42, 21.14], [-3.64, -3.29, 19.89], [-3.64, -1.16, 31.19], [-3.64, -7.54, 29.94], [-3.64, -1.16, 28.68], [-3.64, -7.54, 27.42], [-3.64, -1.16, 26.17], [-3.64, -7.54, 24.91], [-3.64, -1.16, 23.66], [-3.64, -7.54, 22.4], [-3.64, -1.16, 21.14], [-3.64, -7.54, 19.89]], "relaxed_positions_A": [[-4.62, -2.41, 7.21], [-3.08, -4.19, 7.61], [-3.08, -1.76, 7.48], [-3.08, -0.67, 9.25], [-4.62, -2.48, 9.6], [-4.62, -0.07, 9.93], [-3.08, -3.18, 11.32], [-3.08, -0.77, 11.66], [-4.62, -2.62, 12.01], [-4.62, -1.5, 13.39], [-3.08, -3.34, 13.73], [-3.09, -0.93, 14.09], [-4.62, -4.04, 15.45], [-4.62, -1.64, 15.82], [-3.08, -3.47, 16.15], [-3.12, -2.36, 17.62], [-4.61, -4.2, 17.76], [-4.66, -1.8, 18.31], [-1.54, -2.41, 7.21], [-6.16, -4.19, 7.61], [-6.16, -1.76, 7.48], [-6.16, -0.67, 9.25], [-1.54, -2.48, 9.6], [-1.54, -0.07, 9.93], [-6.16, -3.18, 11.32], [-6.16, -0.77, 11.66], [-1.54, -2.62, 12.01], [-1.54, -1.5, 13.39], [-0.0, -3.34, 13.73], [-6.16, -0.93, 14.09], [-1.54, -4.04, 15.49], [-1.54, -1.62, 15.76], [-0.0, -3.47, 16.16], [-6.17, -2.35, 17.62], [-1.54, -4.15, 17.88], [-1.58, -1.77, 18.09], [-3.08, -6.67, 7.21], [-1.54, -8.45, 7.61], [-1.54, -6.01, 7.48], [-1.54, -4.92, 9.25], [-3.08, -6.73, 9.6], [-3.08, -4.33, 9.93], [-1.54, -7.43, 11.32], [-1.54, -5.02, 11.66], [-3.08, -6.87, 12.01], [-3.08, -5.76, 13.39], [-1.54, -7.6, 13.74], [-1.54, -5.2, 14.11], [-3.09, -8.29, 15.49], [-3.07, -5.9, 15.84], [-1.54, -7.71, 16.17], [-1.52, -6.58, 17.64], [-3.08, 0.01, 17.85], [-3.05, -6.01, 18.35], [-6.16, -6.67, 7.21], [-4.62, -8.45, 7.61], [-4.62, -6.01, 7.48], [-4.62, -4.92, 9.25], [-6.16, -6.73, 9.6], [-6.16, -4.33, 9.93], [-4.62, -7.43, 11.32], [-4.62, -5.02, 11.66], [-6.16, -6.87, 12.01], [0.0, -5.76, 13.39], [-4.62, -7.59, 13.74], [-4.62, -5.2, 14.09], [-6.16, -8.29, 15.49], [-0.01, -5.89, 15.83], [-4.62, -7.72, 16.22], [-4.6, -6.61, 17.76], [-0.04, -8.41, 17.84], [-6.11, -5.98, 18.31], [-5.4, -2.43, 31.14], [-5.4, -0.31, 29.89], [-5.4, -2.43, 28.63], [-5.4, -0.31, 27.37], [-5.4, -2.43, 26.12], [-5.41, -0.29, 24.86], [-5.38, -2.45, 23.66], [-5.36, -0.31, 22.35], [-5.38, -2.51, 21.19], [-5.06, -0.56, 19.91], [-5.4, -6.69, 31.14], [-5.4, -4.56, 29.89], [-5.4, -6.69, 28.63], [-5.4, -4.56, 27.37], [-5.4, -6.69, 26.12], [-5.38, -4.58, 24.86], [-5.42, -6.69, 23.58], [-5.4, -4.61, 22.34], [-5.45, -6.72, 20.97], [-5.71, -4.55, 19.91], [-1.29, -3.85, 31.14], [-1.29, -1.72, 29.89], [-1.29, -3.85, 28.63], [-1.29, -1.72, 27.37], [-1.29, -3.85, 26.12], [-1.28, -1.72, 24.87], [-1.27, -3.87, 23.61], [-1.23, -1.74, 22.4], [-1.44, -3.85, 21.06], [-1.12, -1.73, 19.93], [-1.29, -8.1, 31.14], [-1.29, -5.98, 29.89], [-1.29, -8.1, 28.63], [-1.29, -5.98, 27.37], [-1.29, -8.1, 26.12], [-1.29, -5.98, 24.84], [-1.3, -8.09, 23.57], [-1.33, -5.97, 22.25], [-1.19, -8.14, 20.99], [-1.4, -6.11, 19.71], [-3.34, -5.27, 31.14], [-3.34, -3.14, 29.89], [-3.34, -5.27, 28.63], [-3.34, -3.14, 27.37], [-3.34, -5.27, 26.12], [-3.33, -3.16, 24.85], [-3.33, -5.25, 23.56], [-3.34, -3.12, 22.34], [-3.45, -5.1, 20.81], [-3.41, -2.83, 19.7], [-3.34, -1.02, 31.14], [-3.34, -7.39, 29.89], [-3.34, -1.02, 28.63], [-3.34, -7.39, 27.37], [-3.34, -1.02, 26.12], [-3.35, -7.37, 24.86], [-3.33, -0.99, 23.65], [-3.36, -7.32, 22.34], [-3.16, -0.96, 21.21], [-3.4, -7.34, 19.97]], "largest_force_eV_per_A": 0.06}, "run_times": ["structure search with the learned potential PET-MAD and D3 (132 atoms): 155 s on 16 vCPUs (AMD EPYC).", "r²SCAN+rVV10 relaxation of a slab in our DFT code, 7 runs (60 to 132 atoms): 45 to 2,778 s each on 16 vCPUs (AMD EPYC).", "r²SCAN+rVV10 single point of a slab in our DFT code, 2 runs (132 atoms): 319 to 376 s each on 60 vCPUs (Intel Xeon).", "r²SCAN+rVV10 single point of a slab in our DFT code, 3 runs (60 to 72 atoms): 31 to 170 s each on 16 vCPUs (AMD EPYC, Intel Xeon)."]}